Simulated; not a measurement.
{"formula": "BaYCuTe2Se", "space_group": "Cmcm", "property": "point defect", "of": {"defect": "N on Se's site"}, "method": {"name": "HSE06 supercell at one k-point, with the atoms held where r²SCAN+rVV10 left them after a search in PBEsol, and corrected for its size", "program": "VASP 6.6.1, with our DFT code for the band gap and the permittivities, and pydefect 0.10.1 for the correction"}, "notes": ["Charges from +1 to −1 were calculated, in a supercell of 48 atoms whose images lie 9.8 Å apart. There, at one mean-value k-point, away from Γ, VASP relaxed eleven defect structures with PBEsol, and then, with r²SCAN+rVV10, the best at each charge that the defect held. A relaxation stops, often at its first step in the second functional, once it is predicted to gain under 4 meV more in the first or 8 meV in the second, and that gain is counted. One that runs out of steps may have up to 50 meV left. The size correction (after Kumagai and Oba) uses a static permittivity of 13.5 to 15.3 by axis.", "Only the nearest neighbours are listed, so longer bonds may be left out.", "A shallow level's depth isn't the hybrid's own, since the model takes its mass and permittivity from the study in r²SCAN.", "The remaining notes are on the crystal's structure and ground state.", "r²SCAN+rVV10 puts Cu's and Ag's filled d levels too high, so such a compound's gap is typically 0.6 to 1.1 eV too narrow, and can close.", "With spin–orbit coupling a gap in r²SCAN+rVV10 is usually too narrow, so it needn't be nearer the real one than the gap without."], "caution": "Some of these results are doubtful; see the notes after them.", "values": {"host_band_gap_eV": 1.27, "stable_charges": [0, -1], "transition_levels": [{"charges": "0/-1", "above_valence_band_eV": 0.03, "below_conduction_band_eV": 1.24, "kind": "shallow acceptor"}]}, "structure": {"cell": {"a": 4.327, "b": 14.663, "c": 10.849}, "sites": [["Ba", "4c", 0, 0.2693, 0.25], ["Y", "4a", 0, 0, 0], ["Cu", "4c", 0, 0.5293, 0.25], ["Te", "8f", 0, 0.3595, 0.5609], ["Se", "4c", 0, 0.9383, 0.25]], "relaxed_in": "r²SCAN+rVV10", "starting_structure": "a calculated one from the Open Quantum Materials Database"}, "ground_state": {"method": "r²SCAN+rVV10", "program": "our DFT code", "energy_above_hull_meV_per_atom": 0, "magnetic_order": "none"}, "notes_on_the_results": {"notes": ["VASP then ran HSE06 on two of the defect's structures and on the perfect cell, with the atoms held. Those are the states that were stable in r²SCAN or might become so, and the hybrid hasn't tested any other charge. The valence-band top is the perfect cell's highest level, moved by r²SCAN's step from its k-point to the true top, and the gap of 1.3 eV is HSE06's by our DFT code. These values leave out spin–orbit coupling, which narrows the ground state's gap by 0.14 eV.", "As the Fermi level rises through the gap, the defect's charge goes from 0 to −1. (0/−1) is shallow: no deeper state of its hole was found, and a hydrogen-like model with a calculated band mass of 0.46 free-electron masses binds it by roughly 0.03 eV. No positive state was found to be stable in the gap.", "Counting from the valence-band top, the study from r²SCAN+rVV10's energies, in the same gap, has (0/−1) shallow, about 0.03 eV from the valence-band top by a hydrogen-like model.", "At a charge of −1, it has 1 Cu at 2.10 Å, 2 Y at 2.18 Å and 1 Ba at 2.84 Å, where Se had 2 Cu at 2.54 Å, 2 Y at 2.86 Å and 2 Ba at 3.29 Å (of which 1 Ba is now 3.53 Å away and 1 Cu is now 3.63 Å away), and lies 0.4 Å off the site, and one Cu atom has moved 0.8 Å away from the defect's site.", "In HSE06 some of the charge is in a band at a charge of 0, so that state is left out.", "These further numbers aren't settled. A state at a charge of 0 isn't counted, since some of the charge is in a band. If it is counted, then by HSE06's own states, at 0 and −1, (0/−1) lies 0.11 eV inside the valence band. The energy of so spread a hole depends on the cell. At its one k-point, the perfect crystal's highest filled level lies 0.29 eV below the valence-band top, and the hole gains up to 0.10 eV by exchange with itself."], "on_the_method": {"known_error": "Only two deep acceptors' levels were checked, which were 0.06 and 0.13 eV deeper than measured."}}, "run_times": {"this_property": ["Our DFT code, r²SCAN single point, 2 runs (12 atoms): 13 s (48 k-points) and 18 s (120 k-points) on 4 vCPUs (AMD EPYC).", "Our DFT code, r²SCAN single point with band energies (12 atoms, 80 k-points, bands at 71 k-points): 13 s on 16 vCPUs (AMD EPYC).", "Our DFT code, r²SCAN single point with band energies (12 atoms, 80 k-points, bands at 15 k-points): 19 s on 4 vCPUs (AMD EPYC).", "Our DFT code, HSE06 single point with band energies (12 atoms, 60 k-points, bands at 2 k-points): 3.5 min on 16 vCPUs (Intel Xeon).", "Our DFT code, HSE06 single point (12 atoms, 60 k-points): 2.0 min on 16 vCPUs (Intel Xeon).", "Our DFT code, r²SCAN single point with band energies (12 atoms, 81 k-points, bands at 4 k-points): 17 s on 4 vCPUs (Intel Xeon).", "Our DFT code, r²SCAN DFPT Γ-point phonons, permittivity and Born charges with their ground state (12 atoms, 80 k-points, 240-point k-mesh for the density and further k-points of its own for the field's response): 2.9 min on 16 vCPUs (Intel Xeon).", "pydefect, finite-size charge corrections, 11 runs: 2 to 3 s each on 4 vCPUs (AMD EPYC), summing to 31 s.", "Its runs, timed or not, include those on the perfect crystal, and the semilocal search for the defect's structures."]}}